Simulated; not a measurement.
{"formula": "AgPtAsO6", "space_group": "P-31c", "property": "magnetocrystalline anisotropy and orbital moments", "method": {"name": "r²SCAN with spin–orbit coupling, by second variation with a local stand-in for r²SCAN's exchange–correlation kernel in the spins' response", "program": "dft", "known_error": "On 20 ferromagnetic metals in our tests, given their measured structures and orders, it had the measured easy direction for 15 and the anisotropy constant within a factor of two for 10, but another order can reverse its sign."}, "notes": ["These values belong to the calculated collinear order, which may well not be the real one, and another order would have others.", "The finest k-mesh has 2,048 points, with 118 empty bands and a smearing of 0.1 eV.", "In the calculated order, spins are opposed in all of the Ag–Ag pairs at 4.62 Å and in none at 5.04 Å. The real crystal's pattern can be another.", "The remaining notes are on the crystal's structure and ground state.", "Without a U, r²SCAN can turn an insulating oxide or halide with moments into a metal.", "r²SCAN can give a metal moments that are too large, or that the real one lacks, and can choose the wrong order."], "values": {"anisotropy_constant_MJ_per_m3": null}, "structure": {"cell": {"a": 5.041, "c": 9.232}, "sites": [["Ag", "2b", 0, 0, 0], ["Pt", "2c", "1/3", "2/3", 0.25], ["As", "2d", "2/3", "1/3", 0.25], ["O", "12i", 0.0185, 0.379, 0.6369]], "relaxed_in": "r²SCAN", "starting_structure": "a calculated one from the Alexandria database"}, "ground_state": {"method": "r²SCAN", "program": "dft", "energy_above_hull_meV_per_atom": 60, "magnetic_order": "antiferromagnetic"}, "notes_on_the_results": {"notes": ["None of the figures below is given as a value, since it is an oxide or a halide that comes out as a metal, which is often false and then spoils the anisotropy.", "Spin–orbit coupling is added to the collinear state by second variation. In r²SCAN the spin moments within atomic spheres are Ag ±0.41, O ±0.07 μB.", "The easy axis comes out as c. Spins at right angles to it, along [1 −1 0], cost 2.10 meV per magnetic atom more, so K = 3.32 MJ/m³, to within about 1.42 from the k-points and their smearing.", "Orbital moments within atomic spheres, in second variation, with the spins along c and then along [1 −1 0], and positive where parallel to the atom's spin: Ag 0.061 and 0.062 μB."]}, "run_times": {"this_property": ["r²SCAN single point with force-theorem magnetic anisotropy, 2 runs (18 atoms, 256 k-points, spin-polarised): 45 s and 6.3 min (2,048-point k-mesh for the non-self-consistent bands) on 16 vCPUs (AMD EPYC).", "pymatgen, Ewald sums of magnetic dipoles: 1 s on 4 vCPUs (AMD EPYC).", "Together these used 1.9 vCPU-hours."]}}